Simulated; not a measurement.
{"formula": "Bi2MnTe4", "space_group": "R-3m", "property": "the elastic constants, and the bulk, shear and Young's moduli", "method": {"name": "small strains, starting from the crystal as relaxed in revPBE+D3", "program": "our DFT code", "run_in": "revPBE+D3", "as_run": ["Our DFT code strained the relaxed crystal, in revPBE+D3."], "in_general": "The cell is strained slightly along each independent direction, its atoms are relaxed, and the elastic constants are read from the stresses, in the ground state's own method and magnetic order. The moduli are Hill's means for a dense polycrystal at 0 K. They say how a perfect crystal gives at first, and nothing of when it yields or breaks. Our DFT code, VASP or ABINIT gives the forces and stresses, and our own scripts fit the constants to them. Outside our DFT code they also relax the atoms, and they correct VASP's stress for its cutoff."}, "notes": ["Our DFT code strained the relaxed crystal, in revPBE+D3."], "caution": "Some of these results are doubtful; see the notes after them.", "structure": {"cell": {"a": 4.247, "c": 39.901}, "sites": [["Bi", "6c", 0, 0, 0.4233], ["Mn", "3a", 0, 0, 0], ["Te", "6c", 0, 0, 0.1345], ["Te", "6c", 0, 0, 0.2964]], "relaxed_in": "revPBE+D3", "starting_structure": "a measured one from the Crystallography Open Database"}, "values": {"bulk_modulus_in_GPa": 44, "shear_modulus_in_GPa": 25, "Young's_modulus_in_GPa": 63}, "notes_on_the_results": {"notes": ["Elastic constants in GPa (atoms relaxed under strains of about 1%, x along a and y in the plane of a and b, averaged over magnetic domains): C₁₁ = 78.2, C₁₂ = 23.0, C₁₃ = 33.0, C₃₃ = 61.0, C₄₄ = 37.7, C₁₄ = 17.0.", "A polycrystal, by Hill's mean: bulk modulus 43.9 GPa, shear modulus 25.0 GPa, Young's modulus 63.0 GPa, Poisson's ratio 0.26. The crystal is so anisotropic that the mean is only a rough guide, since Reuss's and Voigt's bounds put the shear modulus between 20.8 and 29.2 GPa."], "on_the_method": {"caveats": ["D3's coefficients change steeply with this crystal's size, which may have given it a false cell, energy, modulus or magnetic order."]}}, "run_times": {"this_calculation": ["Our DFT code, revPBE+D3 relaxation in a fixed cell for the elastic constants, 5 runs (14 atoms, 726 k-points, spin-polarised): from 2.5 min (3 steps) to 7.5 min (6 steps) on 16 vCPUs, summing to 20 min.", "Our DFT code, revPBE+D3 relaxation in a fixed cell for the elastic constants, 4 runs (14 atoms, 726 k-points, spin-polarised): from 3.8 min (6 steps) to 12 min (5 steps) on 32 vCPUs, summing to 35 min.", "Our DFT code, revPBE+D3 single point for the elastic constants (14 atoms, 726 k-points, spin-polarised): 1.8 min on 16 vCPUs (AMD EPYC).", "Together these used 24 vCPU-hours."]}}